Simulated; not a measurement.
{"formula": "Ca5Au2Sn", "space_group": "I4/mcm", "property": "Mössbauer parameters", "of": {"nucleus": "197Au"}, "method": {"name": "r²SCAN", "program": "dft", "known_error": "Those of linear gold(I) were 11 to 38% too small, and those of square-planar gold(III) up to 1.9 mm/s off, most of all where the measured one is near zero."}, "notes": ["Spin–orbit coupling is left out, which can move the gradients at and beside Au and Sn. In our tests it moved some heavy elements' by next to nothing, and Bi's in Bi₂Se₃ by over half.", "The line was fitted to shifts from −1.47 to +2.45 mm/s, so one outside that range may be further off."], "values": {"sites": {"Au": {"isomer_shift_mm_per_s": null, "quadrupole_splitting_mm_per_s": -1.31, "Vzz_1e21_V_per_m2": -12.3, "asymmetry": 0.22, "Vzz_axis": "at right angles to c (towards a neighbouring Au)"}}}, "structure": {"cell": {"a": 7.948, "c": 14.763}, "sites": [["Ca", "4c", 0, 0, 0], ["Ca", "16l", 0.1732, 0.6732, 0.1403], ["Au", "8h", 0.3753, 0.8753, 0], ["Sn", "4a", 0, 0, 0.25]], "relaxed_in": "r²SCAN", "starting_structure": "a calculated one from the Alexandria database"}, "ground_state": {"method": "r²SCAN", "program": "dft", "energy_above_hull_meV_per_atom": 13, "magnetic_order": "none"}, "notes_on_the_results": {"notes": ["The parameters are for atoms at rest. Velocities are for the γ ray of 77.3 keV. The splitting has the sign of eQVzz, for the ground level's tabulated quadrupole moment Q of +547 mb (Stone, IAEA, INDC(NDS)-0833, 2021).", "At Au the isomer shift comes out as +6.62 mm/s.", "By Löwdin's projections in the DFT code, Au's d orbitals hold 9.69 electrons, and dxy + dx²−y² − (dxz + dyz)/2 − dz² is +0.01, with z along the axis of Vzz. These counts move charge from anions to cations, so they compare only between sites with like neighbours, and to about 0.03 electron. A positive imbalance makes Vzz more positive, but uneven p orbitals, which aren't counted, often outweigh it.", "The isomer shift is against a source in Pt, from the density at the nucleus by a straight line that is fitted to the measured shifts of 12 sites. It misses those by nearly a fifth of their range, so the shift isn't given as a value."]}, "run_times": {"this_property": ["r²SCAN single point with electric field gradients (16 atoms, 432 k-points): 2.2 min on 4 vCPUs (Intel Xeon).", "r²SCAN single point with electric field gradients on a coarser k-mesh as a check (16 atoms, 200 k-points): 2.2 min on 4 vCPUs (Intel Xeon).", "r²SCAN single point (16 atoms, 200 k-points): 27 s on 4 vCPUs (AMD EPYC).", "Together these used 19 vCPU-minutes."]}}